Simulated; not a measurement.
{"formula": "La3CuAu3", "space_group": "Imm2", "property": "Bader charges", "method": {"name": "r²SCAN, with Bader's analysis of the density", "program": "our DFT code", "known_error": "In our tests on over 100 crystals, our DFT code's and VASP's mean charges of an element differed by 0.01 e in the median, and by about 0.3 e at most, in perchlorates, where our DFT code's match a calculation with all the electrons."}, "notes": ["Sites are numbered by element in the order of the structure's list, and are given only where an element's atoms differ by 0.05 e or more.", "A Bader charge is not an oxidation state: in a salt it's usually smaller, and in an alloy it also counts how the atoms share the space.", "Our own script averages the atoms' charges, and gives any maximum of the density on a bond between two like atoms of a non-metal or metalloid to those atoms.", "Electrons between the atoms, as in an electride, count as an atom's unless the density has a maximum there.", "The values leave out spin–orbit coupling."], "values": {"mean_charges_e": {"La": 1.52, "Cu": -0.48, "Au": -1.36}, "charges_of_unlike_sites_e": {"La1": 1.44, "La2": 1.49, "La3": 1.61, "Au1": -1.54, "Au2": -1.37, "Au3": -1.16}, "mean_basin_volumes_Å3": {"La": 23.7, "Cu": 18.7, "Au": 30.4}}, "structure": {"cell": {"a": 4.002, "b": 4.571, "c": 19.759}, "sites": [["La", "2a", 0, 0, 0], ["La", "2a", 0, 0, 0.3607], ["La", "2b", 0, 0.5, 0.1785], ["Cu", "2b", 0, 0.5, 0.6119], ["Au", "2a", 0, 0, 0.5384], ["Au", "2a", 0, 0, 0.8331], ["Au", "2b", 0, 0.5, 0.7394]], "relaxed_in": "r²SCAN", "starting_structure": "a calculated one from the Alexandria database"}, "ground_state": {"method": "r²SCAN", "program": "our DFT code", "energy_above_hull_meV_per_atom": 32, "magnetic_order": "none"}, "run_times": {"this_property": ["Our DFT code, r²SCAN single point with Bader charges (7 atoms, 480 k-points): 48 s on 4 vCPUs (AMD EPYC)."]}}